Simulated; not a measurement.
{"formula": "Cu2(PO4)(OH)", "space_group": "P2_1/c", "property": "orbital make-up of the electronic states", "method": {"name": "r²SCAN+U (U = 3 eV on Cu), with Löwdin's projections of the states", "program": "our DFT code", "known_error": "In our tests on eleven compounds of Cr to Ni, VASP's U, which acts on other orbitals than our DFT code's, gave the d states 1 to 9 points more of the valence edge, in one made the lowest empty state another band's, and moved the d states' centre up by up to 0.4 eV and the anion's p down by up to 0.6 in the five where those were compared, while another choice of orbitals often changes a share by 10 to 60% of itself."}, "notes": ["Our DFT code projects the states on free atoms' orbitals, made orthogonal by Löwdin's method, and our own script averages over energy, so counts and shares are approximate.", "A shell's centre is the mean energy of the middle 80% of its filled states, over all its element's atoms, and its marks are the means around their 10% and 90% points. Its count includes its share of the bonds, so a formally empty shell has one too.", "What a shell has below the lowest energy that is counted, as in the 2s bands of N, O and F, is left out, so its count can be short.", "Energies are from the valence-band top, and states are counted down to −12 eV. A shell may have gaps between its marks, so its centre is a mean and needn't be a level. Weight in a distant band can pull a mark far out, and the centre too.", "The U lowers the filled states of the shell that it acts on and raises the empty ones, so these figures depend on its size.", "The shares of the highest filled and the lowest empty state are means over any states that are degenerate with them. Those within 0.3 eV can differ, since a flatter band nearby can outweigh that state.", "The rest of the states lies in shells that aren't named, such as most elements' outer s, or in no orbital, as between the atoms. Most metals' empty p shells aren't projected on, so their neighbours' counts and shares take in part of that weight.", "The remaining notes are on the crystal's structure and ground state.", "In our tests on ten oxides and oxychlorides of divalent Cu, the gap in r²SCAN with a U missed measured ones by 0.4 eV on average, and was from 1.0 too narrow to 0.4 too wide.", "r²SCAN+U can choose the wrong magnetic order, or give one to a crystal that really has none."], "caution": "The crystal's structure or ground state is in some doubt; see the notes after the results.", "structure": {"cell": {"a": 5.887, "b": 8.387, "c": 9.98, "beta": 126.25}, "sites": [["Cu", "4e", 0.1493, 0.126, 0.1376], ["Cu", "4e", 0.2513, 0.0018, 0.5018], ["H", "4e", 0.4331, 0.2101, 0.4225], ["P", "4e", 0.2272, 0.7483, 0.2334], ["O", "4e", 0.0675, 0.6161, 0.6027], ["O", "4e", 0.1334, 0.5879, 0.1341], ["O", "4e", 0.1498, 0.7493, 0.8546], ["O", "4e", 0.3748, 0.1034, 0.376], ["O", "4e", 0.4546, 0.2291, 0.6721]], "relaxed_in": "r²SCAN+U (U = 3 eV on Cu)", "starting_structure": "a measured one from the Crystallography Open Database"}, "values": {"filled_shells": {"Cu 3d": {"electrons_per_atom": 9.2, "centre_eV": -3.28, "lower_mark_eV": -5.7, "upper_mark_eV": -1.3}, "H 1s": {"electrons_per_atom": 0.3, "centre_eV": -6.62, "lower_mark_eV": -7.5, "upper_mark_eV": -3.1}, "P 3p": {"electrons_per_atom": 1.1, "centre_eV": -5.33, "lower_mark_eV": -7.1, "upper_mark_eV": -2.2}, "O 2p": {"electrons_per_atom": 5.1, "centre_eV": -3.48, "lower_mark_eV": -7.0, "upper_mark_eV": -0.6}}, "shares_within_0.3_eV_of_the_valence_band_top_percent": {"O 2p": 73, "Cu 3d": 24, "the rest": 2}, "shares_within_0.3_eV_of_the_conduction_band_bottom_percent": {"Cu 3d": 71, "O 2p": 23, "P 3p": 1, "the rest": 5}, "shares_of_the_highest_filled_state_percent": {"O 2p": 67, "Cu 3d": 30, "P 3p": 1, "the rest": 3}, "shares_of_the_lowest_empty_state_percent": {"Cu 3d": 75, "O 2p": 17, "P 3p": 1, "the rest": 6}}, "ground_state": {"method": "r²SCAN+U", "program": "our DFT code", "energy_above_hull_meV_per_atom": 0, "magnetic_order": "antiferromagnetic"}, "notes_on_the_results": {"notes": ["The remaining notes are on the crystal's structure and ground state.", "The electrons with a U may settle in several states, and this is the lowest that a search found in this cell."]}, "run_times": {"this_property": ["Our DFT code, r²SCAN+U single point with density of states (72 atoms, 3×3×3 k-mesh, 252-point k-mesh for the density of states, spin-polarised): 7.4 min on 16 vCPUs (AMD EPYC)."]}}